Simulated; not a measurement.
{"formula": "Y(OH)3", "space_group": "P6_3/m", "property": "shifts of the vibrations at Γ with pressure", "method": {"name": "harmonic modes at Γ, from force constants by perturbation theory in r²SCAN, in cells with 2% less and more volume, with the shape and atoms relaxed", "program": "The DFT code, with our own scripts for the modes and their slopes", "known_error": "In our tests on 14 insulators without moments, half of 62 measured slopes, all under 10 cm⁻¹ per GPa, were met within 0.4, and nine in ten within 1.1."}, "notes": ["A Grüneisen parameter is −d ln ν/d ln V, and a slope is that times the frequency over the bulk modulus, both at zero pressure and 0 K.", "In our tests, two codes' Grüneisen parameters differed by up to 0.15 for lines above 170 cm⁻¹, and mostly by up to 0.4 for those from 90 to 150, and none under 90 was compared. For a line near 90 cm⁻¹ that pressure softens fast, they were −5.9 and −4.4.", "Polar modes are taken at their transverse frequencies.", "The remaining notes are on the crystal's structure and ground state.", "The gap in r²SCAN is typically 20 to 30% too narrow, by our tests."], "caution": "The crystal's structure or ground state is in some doubt; see the notes after the results.", "structure": {"cell": {"a": 6.28, "c": 3.532}, "sites": [["Y", "2c", "1/3", "2/3", 0.25], ["O", "6h", 0.396, 0.0846, 0.25], ["H", "6h", 0.2767, 0.1381, 0.25]], "relaxed_in": "r²SCAN", "starting_structure": "a measured one from the Crystallography Open Database"}, "values": {"highest_mode_slope_cm-1_per_GPa": 2.2, "highest_mode_gruneisen_parameter": 0.05, "least_gruneisen_parameter_of_modes_from_50_cm-1": -7.63, "modes": [{"frequency_cm-1": 151, "symmetry": "Bg", "allowed_in": "neither Raman nor infrared", "gruneisen_parameter": 1.1, "slope_cm-1_per_GPa": 2.1, "kinetic_energy_and_motion": "Y 95%"}, {"frequency_cm-1": 170, "symmetry": "Au", "allowed_in": "infrared", "gruneisen_parameter": -7.63, "slope_cm-1_per_GPa": -16.3, "kinetic_energy_and_motion": "O 45%, H 41%; turns OH groups"}, {"frequency_cm-1": 175, "symmetry": "E2g", "allowed_in": "Raman", "gruneisen_parameter": 1.3, "slope_cm-1_per_GPa": 2.9, "kinetic_energy_and_motion": "Y 88%"}, {"frequency_cm-1": 204, "symmetry": "Bu", "allowed_in": "neither Raman nor infrared", "gruneisen_parameter": 0.39, "slope_cm-1_per_GPa": 1.0, "kinetic_energy_and_motion": "O 94%; shifts OH groups"}, {"frequency_cm-1": 239, "symmetry": "E1g", "allowed_in": "Raman", "gruneisen_parameter": 0.05, "slope_cm-1_per_GPa": 0.1, "kinetic_energy_and_motion": "O 92%; shifts OH groups"}, {"frequency_cm-1": 283, "symmetry": "E2u", "allowed_in": "neither Raman nor infrared", "gruneisen_parameter": 1.85, "slope_cm-1_per_GPa": 6.6, "kinetic_energy_and_motion": "O 94%; shifts OH groups"}, {"frequency_cm-1": 289, "symmetry": "E1u", "allowed_in": "infrared", "gruneisen_parameter": 2.36, "slope_cm-1_per_GPa": 8.6, "kinetic_energy_and_motion": "O 65%, Y 30%; shifts OH groups"}, {"frequency_cm-1": 295, "symmetry": "E2g", "allowed_in": "Raman", "gruneisen_parameter": 1.05, "slope_cm-1_per_GPa": 3.9, "kinetic_energy_and_motion": "O 86%; shifts OH groups"}, {"frequency_cm-1": 316, "symmetry": "Au", "allowed_in": "infrared", "gruneisen_parameter": -0.91, "slope_cm-1_per_GPa": -3.6, "kinetic_energy_and_motion": "H 57%, Y 22%, O 21%; stretches Y–O"}, {"frequency_cm-1": 317, "symmetry": "Ag", "allowed_in": "Raman", "gruneisen_parameter": 1.43, "slope_cm-1_per_GPa": 5.7, "kinetic_energy_and_motion": "O 95%; shifts OH groups"}, {"frequency_cm-1": 348, "symmetry": "Bg", "allowed_in": "neither Raman nor infrared", "gruneisen_parameter": 1.62, "slope_cm-1_per_GPa": 7.1, "kinetic_energy_and_motion": "O 93%; shifts OH groups"}, {"frequency_cm-1": 360, "symmetry": "E1u", "allowed_in": "infrared", "gruneisen_parameter": 0.86, "slope_cm-1_per_GPa": 3.9, "kinetic_energy_and_motion": "O 84%; shifts OH groups"}, {"frequency_cm-1": 395, "symmetry": "E2g", "allowed_in": "Raman", "gruneisen_parameter": 1.26, "slope_cm-1_per_GPa": 6.2, "kinetic_energy_and_motion": "O 87%; shifts OH groups"}, {"frequency_cm-1": 415, "symmetry": "Ag", "allowed_in": "Raman", "gruneisen_parameter": 0.7, "slope_cm-1_per_GPa": 3.6, "kinetic_energy_and_motion": "O 96%; shifts OH groups"}, {"frequency_cm-1": 472, "symmetry": "Bu", "allowed_in": "neither Raman nor infrared", "gruneisen_parameter": 1.28, "slope_cm-1_per_GPa": 7.6, "kinetic_energy_and_motion": "O 92%; shifts OH groups"}, {"frequency_cm-1": 480, "symmetry": "E1g", "allowed_in": "Raman", "gruneisen_parameter": -0.88, "slope_cm-1_per_GPa": -5.3, "kinetic_energy_and_motion": "H 92%; turns OH groups"}, {"frequency_cm-1": 640, "symmetry": "E2u", "allowed_in": "neither Raman nor infrared", "gruneisen_parameter": 0.04, "slope_cm-1_per_GPa": 0.3, "kinetic_energy_and_motion": "H 94%; turns OH groups"}, {"frequency_cm-1": 702, "symmetry": "Bu", "allowed_in": "neither Raman nor infrared", "gruneisen_parameter": 0.27, "slope_cm-1_per_GPa": 2.4, "kinetic_energy_and_motion": "H 91%; turns OH groups"}, {"frequency_cm-1": 717, "symmetry": "E1u", "allowed_in": "infrared", "gruneisen_parameter": 0.19, "slope_cm-1_per_GPa": 1.7, "kinetic_energy_and_motion": "H 89%; turns OH groups"}, {"frequency_cm-1": 740, "symmetry": "Ag", "allowed_in": "Raman", "gruneisen_parameter": 0.54, "slope_cm-1_per_GPa": 5.0, "kinetic_energy_and_motion": "H 96%; turns OH groups"}, {"frequency_cm-1": 751, "symmetry": "E2g", "allowed_in": "Raman", "gruneisen_parameter": 0.12, "slope_cm-1_per_GPa": 1.2, "kinetic_energy_and_motion": "H 85%; turns OH groups"}, {"frequency_cm-1": 782, "symmetry": "Bg", "allowed_in": "neither Raman nor infrared", "gruneisen_parameter": 0.46, "slope_cm-1_per_GPa": 4.5, "kinetic_energy_and_motion": "H 98%; turns OH groups"}, {"frequency_cm-1": 3788, "symmetry": "Ag", "allowed_in": "Raman", "gruneisen_parameter": 0.04, "slope_cm-1_per_GPa": 2.1, "kinetic_energy_and_motion": "H 94%; stretches O–H"}, {"frequency_cm-1": 3798, "symmetry": "E2g", "allowed_in": "Raman", "gruneisen_parameter": 0.05, "slope_cm-1_per_GPa": 2.4, "kinetic_energy_and_motion": "H 94%; stretches O–H"}, {"frequency_cm-1": 3798, "symmetry": "E1u", "allowed_in": "infrared", "gruneisen_parameter": 0.05, "slope_cm-1_per_GPa": 2.4, "kinetic_energy_and_motion": "H 94%; stretches O–H"}, {"frequency_cm-1": 3799, "symmetry": "Bu", "allowed_in": "neither Raman nor infrared", "gruneisen_parameter": 0.05, "slope_cm-1_per_GPa": 2.2, "kinetic_energy_and_motion": "H 94%; stretches O–H"}], "bulk_modulus_GPa": 80, "percent_change_of_axes_for_1_percent_of_volume": {"a": 0.44, "c": 0.12}}, "ground_state": {"method": "r²SCAN", "program": "dft", "energy_above_hull_meV_per_atom": 0, "magnetic_order": "none"}, "notes_on_the_results": {"notes": ["A separate calculation of its harmonic spectrum, by frozen waves, found no imaginary mode at its own wavevectors.", "The remaining notes are on the crystal's structure and ground state.", "Learned potentials relaxed some other structures of this formula and put them higher, and DFT didn't calculate them, so one may still be lower."]}, "run_times": {"this_property": ["r²SCAN relaxation in a fixed cell, 5 runs (14 atoms, 396 k-points): from 5 s (4 steps) to 11 s (6 steps) on 16 vCPUs (AMD EPYC), summing to 32 s.", "r²SCAN DFPT Γ-point phonons with their ground state, 3 runs (14 atoms, 112 k-points): 10 to 18 s each on 16 vCPUs, summing to 41 s.", "Together these used 19 vCPU-minutes."]}}